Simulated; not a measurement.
{"formula": "CsPaOsO6", "space_group": "Imma", "property": "electric field gradients and quadrupole couplings", "method": {"name": "r²SCAN", "program": "dft", "known_error": "These runs use the DFT code's usual PAW data, as the ground state did."}, "notes": ["The gradients are for atoms at rest. Vzz is the tensor's principal value of largest size. A coupling is the size of eQVzz/h, for the isotope's tabulated quadrupole moment Q (Stone, IAEA, INDC(NDS)-0833, 2021). A site's number counts its element's sites in the structure's order.", "Spin–orbit coupling is left out, which can move the gradients at and beside Pa and Os. In our tests it moved some heavy elements' by next to nothing, and Bi's in Bi₂Se₃ by over half.", "We haven't compared a gradient at Os with measurement, so the known error doesn't cover it.", "The gradients are those of the magnetic state, whose order, uneven filling of the orbitals or slight distortion can give a site a gradient or an asymmetry that the structure's symmetry forbids. Where it makes a site's atoms differ, the largest is given. An NQR line leaves out the hyperfine field of that order, which would split it.", "The gradient at Os depends on how its open d shell is filled, which spin–orbit coupling, left out here, can change. In our tests on four salts of Fe with nearly degenerate d orbitals, the splittings were mostly 1.6 to 3 times too large.", "The remaining notes are on the crystal's structure and ground state.", "Few compounds of Pa have been made, so a missing competing phase is likelier than usual.", "Without a U, r²SCAN can turn an insulating oxide or halide with moments into a metal.", "The magnetic orders were compared without spin–orbit coupling, which is strong on Os, and can change which is lowest.", "r²SCAN can give a metal moments that are too large, or that the real one lacks, and can choose the wrong order."], "caution": "Some of these results are doubtful; see the notes after them.", "values": {"sites": {"Cs": {"Vzz_1e21_V_per_m2": -0.88, "asymmetry": 0.63, "isotope": "133Cs", "quadrupole_coupling_size_MHz": 0.073, "highest_NQR_line_MHz": 0.015}, "Pa": {"Vzz_1e21_V_per_m2": null}, "Os": {"Vzz_1e21_V_per_m2": -17.3, "asymmetry": 0.35, "Vzz_axis": "at 28° to its shortest bond (to O)", "isotope": "189Os", "quadrupole_coupling_size_MHz": 359, "highest_NQR_line_MHz": 183}, "O1": {"Vzz_1e21_V_per_m2": 6.87, "asymmetry": 0.11, "isotope": "17O", "quadrupole_coupling_size_MHz": 4.25, "highest_NQR_line_MHz": 1.27}, "O2": {"Vzz_1e21_V_per_m2": -0.75, "asymmetry": 0.33, "isotope": "17O", "quadrupole_coupling_size_MHz": 0.461, "highest_NQR_line_MHz": 0.136}, "O3": {"Vzz_1e21_V_per_m2": 4.73, "asymmetry": 0.6, "isotope": "17O", "quadrupole_coupling_size_MHz": 2.93, "highest_NQR_line_MHz": 0.826}}}, "structure": {"cell": {"a": 7.34, "b": 7.935, "c": 10.746}, "sites": [["Cs", "4e", 0, 0.25, 0.6047], ["Pa", "4a", 0, 0, 0], ["Os", "4c", 0.25, 0.25, 0.25], ["O", "4e", 0, 0.25, 0.2842], ["O", "4e", 0, 0.25, 0.9222], ["O", "16j", 0.2154, 0.0799, 0.1269]], "relaxed_in": "r²SCAN", "starting_structure": "a calculated one from the Alexandria database"}, "ground_state": {"method": "r²SCAN", "program": "dft", "energy_above_hull_meV_per_atom": 40, "magnetic_order": "antiferromagnetic"}, "notes_on_the_results": {"notes": ["In 10²¹ V/m², Vzz comes out as +16.6 (asymmetry 0.30) at Pa. That isn't given as a value, since the f shell may be partly filled, and this calculation can't be relied on for which of its orbitals are filled.", "By Löwdin's projections in the DFT code, Os's d orbitals hold 5.59 electrons, and dxy + dx²−y² − (dxz + dyz)/2 − dz² is −0.20, with z along the axis of Vzz. These counts move charge from anions to cations, so they compare only between sites with like neighbours, and to about 0.03 electron. A positive imbalance makes Vzz more positive, but uneven p orbitals, which aren't counted, often outweigh it.", "At Cs, O1, O2 and O3, a coarser mesh of k-points may change the gradient by up to a quarter, or by 0.04 × 10²¹ V/m² where it is small.", "The remaining notes are on the crystal's structure and ground state.", "Spin–orbit coupling takes the ground state's density of states at the Fermi level from 0.56 to 0.40 per eV per atom. So large a change may come from a sharp peak, and is then unreliable."]}, "run_times": {"this_property": ["r²SCAN single point with electric field gradients (36 atoms, 180 k-points, spin-polarised): 5.2 min on 16 vCPUs (Intel Xeon).", "r²SCAN single point with electric field gradients on a coarser k-mesh as a check (36 atoms, 90 k-points, spin-polarised): 2.8 min on 16 vCPUs (Intel Xeon).", "r²SCAN single point (36 atoms, 192 k-points, spin-polarised): 2.9 min on 16 vCPUs (Intel Xeon).", "Together these used 2.9 vCPU-hours."]}}